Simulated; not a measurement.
{"formula": "LaCuAl2", "space_group": "Cmcm", "property": "orbital make-up of the electronic states", "method": {"name": "r²SCAN, with Löwdin's projections of the states", "program": "our DFT code", "known_error": "In our tests on 61 crystals, our DFT code and VASP agreed within 0.05 eV on a centre and 1 point on a share nine times in ten, but another choice of orbitals often changes a share by 10 to 60% of itself, and typically moves a centre by 0.1 eV, or by 0.3 for an early metal's d and 0.7 for a metal's p."}, "notes": ["Our DFT code projects the states on free atoms' orbitals, made orthogonal by Löwdin's method, and our own script averages over energy, so counts and shares are approximate.", "A shell's centre is the mean energy of the middle 80% of its filled states, over all its element's atoms, and its marks are the means around their 10% and 90% points. Its count includes its share of the bonds, so a formally empty shell has one too.", "Energies are from the Fermi level, and states are counted down to −12 eV, or −17 for La 5d and Al 3p. A shell may have gaps between its marks, so its centre is a mean and needn't be a level. Weight in a distant band can pull a mark far out, and the centre too.", "Densities of states are of both spins, and are converged to about 5%, except beside narrow peaks and in dips. Those at the Fermi level are averaged over about 0.1 eV, so beside a steep edge they take in its tail.", "The rest of the states lies in shells that aren't named, such as most elements' outer s, or in no orbital, as between the atoms. Most metals' empty p shells aren't projected on, so their neighbours' counts and shares take in part of that weight.", "The d shell of La is wide enough to take in part of the neighbours' states, so its weight in the filled states and at the Fermi level can be too high.", "The f shell of La is empty in the free atom, so its count is mixed in from other states, and its weight in the filled states and at the Fermi level depends much on the projection."], "structure": {"cell": {"a": 4.311, "b": 17.874, "c": 4.365}, "sites": [["La", "4c", 0, 0.1103, 0.25], ["Cu", "4c", 0, 0.3227, 0.25], ["Al", "4c", 0, 0.46, 0.25], ["Al", "4c", 0, 0.7503, 0.25]], "relaxed_in": "r²SCAN", "starting_structure": "a calculated one from the Alexandria database"}, "values": {"filled_shells": {"La 5d": {"electrons_per_atom": 2.3, "centre_eV": -1.83, "lower_mark_eV": -5.5, "upper_mark_eV": -0.2}, "La 4f": {"electrons_per_atom": 0.1, "centre_eV": -1.55, "lower_mark_eV": -4.2, "upper_mark_eV": -0.2}, "Cu 3d": {"electrons_per_atom": 9.7, "centre_eV": -3.4, "lower_mark_eV": -3.9, "upper_mark_eV": -2.8}, "Al 3p": {"electrons_per_atom": 2.3, "centre_eV": -2.3, "lower_mark_eV": -7.2, "upper_mark_eV": -0.3}}, "states_at_the_fermi_level_per_eV_per_atom": 0.62, "mean_states_per_eV_per_atom_in_ranges_from_the_fermi_level": {"−1.5 to 0 eV": 0.68, "−0.3 to 0 eV": 0.75, "0 to 0.3 eV": 0.53, "0 to 1.5 eV": 0.35}, "shares_at_the_fermi_level_percent": {"La 5d": 45, "Al 3p": 39, "Cu 3d": 5, "La 4f": 3, "the rest": 8}, "states_at_the_fermi_level_per_eV_per_atom_of_its_element": {"La 5d": 1.11, "La 4f": 0.073, "Cu 3d": 0.13, "Al 3p": 0.48}}, "ground_state": {"method": "r²SCAN", "program": "our DFT code", "energy_above_hull_meV_per_atom": 18, "magnetic_order": "none"}, "notes_on_the_results": {"notes": ["Within 1.5 eV of the Fermi level the density of states, per eV and atom and averaged over about 0.1 eV, is highest (0.84) at −0.35 eV. It stays above half of that from −1.83 to +0.58 eV, which reaches beyond those 1.5 eV. Within 1.5 eV of the Fermi level it is lowest (0.19) at +1.25 eV."]}, "run_times": {"this_property": ["Our DFT code, r²SCAN single point with density of states (8 atoms, 648 k-points, 3,840-point k-mesh for the density of states): 25 s on 16 vCPUs (AMD EPYC)."]}}